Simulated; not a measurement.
{"material": "amorphous SiO₂/largely crystalline HfO₂ with an oxide layer of 75% Al and 25% Ca", "family": "dipole layers between amorphous silica and largely crystalline hafnia", "design": {"dopant": "Ca", "codopant": "Al", "share": 75}, "added_cations_1e14_per_cm2": {"Al": 5.44, "Ca": 1.81}, "method": "Learned potentials made this structure. NEP89 quenched the two films, and PET-MAD relaxed them, and then, with every mass set to 25 u, melted the middle of the stack at 5000 K, held it at 3200 K for 4.5 ps, cooled it to 1400 K in 9 ps and then to 100 K, and relaxed it. r²SCAN at 500 eV (PAW, Γ point, dipole correction) then relaxed it for up to 12 steps, towards 0.12 eV/Å. Atoms tagged 0 stayed where the potentials put them, and those tagged 2 moved as one body. The undoped stacks' and crystalline oxides' values were calculated beforehand in the DFT code, with the same PAW files. A threshold shift is the vacuum step of a blank, which is the same stack with a layer of HfO₂, less this stack's.", "check_against_measurements": "This method missed its check: for six elements, differences between mean shifts were 0.32 V off, where 0.25 was allowed and predicting no change gives 0.44. That supports a large change's direction, and not its size. The other quantities are unchecked. Measured with Al alone, in other stacks: +40 mV for each 10¹⁴/cm² (Suarez-Segovia et al., IEEE Electron Device Letters), and +0.12 V for 0.56 nm of its oxide (Zheng et al., IEEE Transactions on Electron Devices, 2022). No measured shift was compared for Ca.", "limits": "There is no silicon channel, gate metal or fixed charge, and the layer was put at the interface by hand. The potentials have no explicit long-range electrostatics. PET-MAD's energies favour large dipoles more than r²SCAN's do, so it probably exaggerates differences between layers. The slab's free faces can set its gap. The melt's height is fixed by an assumed volume for each oxide, which the added thickness mostly repeats.", "note": "This is one small glass. Its step scatters from glass to glass by 0.6 to 1.2 V, depending on the layer, so only the mean of many is a prediction. A state's shares are as the DFT code divides it among the atoms, and another division would give other shares.", "zero_of_the_shifts": "The blank only adds HfO₂ to HfO₂, which should shift nothing, yet its vacuum step lies 0.26 ± 0.05 V from that of the stack with no layer, for an unknown cause. So the zero of these shifts is unsure by about that much, and those from the blank were mostly more negative than the measured ones. This layer's mean shift is negative from the blank and positive from the stack with no layer, so the calculation doesn't show which way it moves a threshold.", "threshold_shift_of_all_cells_V": {"mean": -0.211, "standard_error": 0.076, "cells": 126, "mean_from_the_stack_with_no_layer": 0.06}, "r2SCAN": {"vacuum_step_hafnia_less_silica_eV": -1.934, "slab_gap_eV": 4.202, "highest_filled_state_shares": {"O": 0.94, "Si": 0.0, "Hf": 0.02, "Al": 0.03, "Ca": 0.0}, "lowest_empty_state_shares": {"O": 0.41, "Si": 0.0, "Hf": 0.59, "Al": 0.0, "Ca": 0.0}, "threshold_shift_V": 0.433, "largest_force_left_eV_per_angstrom": 0.118, "dopants": {"Al": {"effective_coordination_number": 3.93, "oxygen_bond_angstrom": 1.781, "share_of_its_oxygens_on_Si": 0.44, "share_of_its_oxygens_on_Hf": 0.5}, "Ca": {"effective_coordination_number": 4.59, "oxygen_bond_angstrom": 2.377, "share_of_its_oxygens_on_Si": 0.4, "share_of_its_oxygens_on_Hf": 0.7}}, "Si_O_Si_bridges": 41, "oxygens_on_one_Si": 14, "O_O_bonds": 0}, "structure_from_the_learned_potentials": {"cell_angstrom": [10.5, 10.5, 28.0], "elements": "O Si O O O O Si O O O Si O O O Si O O Si O Si O Si O O O Si O Si Si O Si Si O O O O Si O O O O O Si O O O O O Si Si Si Si O O O O O O O O Si O O Si Si Si O O Si O Si O O Hf O Hf Hf Hf Hf O Hf O Hf Hf O O Hf O Hf O Hf O Hf O O Hf O O O Hf O Hf O O O O O O O O O O Hf O O O O O O O O O O O Hf Hf Hf O Hf O O Hf O O O O Hf O Hf O Hf O O O Al O Al O O Al Ca O O O O Ca O Al Al Al O O O", "tags": "0101000010011010010001010111010000100011110111101101010110111110100100111122112212211212121122221111122122211221212221111222122111121211122221211111111111111111111", "positions_angstrom": [[2.121, 7.28, 5.007], [6.195, 8.727, 9.748], [10.264, 1.556, 7.742], [7.844, 9.534, 12.669], [2.691, 8.242, 7.497], [8.355, 8.876, 6.562], [4.831, 10.38, 5.891], [0.05, 10.174, 5.782], [6.838, 10.152, 10.288], [6.27, 8.581, 8.13], [0.687, 0.964, 6.519], [4.025, 2.639, 14.317], [1.463, 2.59, 9.664], [10.127, 7.461, 5.378], [6.277, 9.977, 16.006], [0.096, 8.623, 7.794], [5.405, 4.219, 6.157], [4.545, 5.144, 9.849], [1.073, 3.748, 7.347], [0.381, 2.865, 8.502], [3.674, 9.359, 5.313], [9.798, 4.354, 10.608], [3.021, 3.514, 5.484], [9.737, 0.423, 11.623], [0.8, 4.905, 5.024], [2.883, 3.367, 13.462], [7.563, 6.287, 15.854], [6.813, 0.019, 11.881], [0.868, 6.426, 5.591], [4.025, 3.605, 9.941], [1.425, 3.586, 5.772], [3.498, 0.993, 8.114], [4.831, 1.484, 5.417], [4.603, 10.494, 7.484], [4.707, 8.673, 10.453], [6.742, 6.724, 6.4], [9.913, 8.779, 6.332], [4.023, 2.496, 7.716], [3.426, 1.062, 9.741], [2.725, 2.668, 11.984], [10.358, 9.225, 13.523], [8.774, 5.576, 10.668], [6.857, 8.356, 6.644], [3.16, 5.986, 10.013], [1.646, 6.917, 12.138], [9.65, 3.664, 9.158], [5.362, 5.384, 11.225], [1.055, 6.288, 7.21], [1.716, 6.285, 10.679], [8.274, 6.97, 11.309], [1.317, 7.613, 8.1], [9.396, 9.41, 12.214], [0.813, 2.128, 5.369], [1.384, 0.129, 14.874], [2.126, 0.716, 7.261], [7.403, 1.533, 12.212], [3.189, 5.044, 13.333], [6.137, 9.443, 5.648], [9.5, 3.175, 11.696], [1.153, 7.385, 9.658], [4.315, 8.973, 12.046], [0.804, 4.934, 10.786], [2.847, 9.563, 12.382], [5.452, 5.758, 6.771], [9.061, 1.76, 12.327], [3.242, 7.932, 5.979], [4.287, 6.706, 6.164], [4.559, 7.595, 12.894], [4.372, 2.923, 6.173], [5.309, 5.519, 8.377], [2.924, 2.514, 10.375], [7.076, 7.528, 10.386], [10.109, 1.945, 16.397], [8.334, 6.012, 17.742], [2.655, 3.416, 20.972], [4.405, 4.83, 21.457], [2.65, 2.22, 19.093], [9.601, 3.108, 18.764], [4.405, 10.077, 21.471], [6.159, 5.942, 21.177], [6.069, 3.837, 18.686], [9.654, 3.412, 20.976], [0.905, 4.827, 21.457], [2.611, 5.402, 18.602], [3.833, 7.365, 18.863], [2.655, 0.69, 21.175], [9.491, 8.901, 18.766], [4.404, 8.703, 22.943], [0.812, 7.462, 16.233], [7.901, 3.455, 22.93], [5.831, 7.867, 18.964], [4.39, 4.725, 19.41], [9.656, 2.161, 22.559], [2.654, 8.664, 20.987], [4.401, 3.458, 22.928], [0.906, 10.076, 21.471], [9.563, 4.374, 17.123], [7.648, 2.252, 18.606], [2.805, 0.608, 17.977], [10.153, 3.635, 15.218], [5.96, 3.967, 16.686], [7.907, 4.828, 21.461], [0.904, 6.262, 22.988], [7.971, 10.164, 19.335], [4.406, 1.019, 22.988], [6.152, 3.418, 20.973], [6.152, 8.665, 20.988], [0.891, 4.795, 19.393], [8.0, 4.654, 19.277], [0.906, 1.018, 22.989], [0.908, 3.456, 22.928], [2.502, 8.647, 16.821], [2.655, 7.409, 22.567], [10.095, 9.337, 16.8], [7.91, 6.262, 22.991], [9.655, 0.685, 21.18], [6.157, 0.69, 21.177], [1.917, 6.129, 16.985], [2.222, 7.886, 14.514], [7.928, 7.546, 19.049], [0.87, 9.508, 19.344], [9.656, 5.94, 21.173], [9.653, 8.661, 20.986], [4.405, 6.263, 22.987], [6.272, 0.697, 18.59], [7.904, 10.075, 21.473], [6.155, 2.166, 22.558], [5.902, 0.98, 16.602], [2.776, 9.215, 18.706], [0.664, 2.012, 19.148], [7.764, 10.204, 15.399], [2.656, 2.166, 22.557], [4.68, 9.842, 19.368], [2.654, 5.942, 21.172], [4.438, 6.658, 15.914], [4.966, 9.403, 15.258], [9.845, 0.246, 15.35], [7.905, 1.016, 22.993], [9.657, 7.408, 22.567], [0.905, 8.703, 22.943], [6.157, 7.411, 22.568], [2.69, 3.538, 17.684], [7.9, 8.702, 22.944], [7.908, 6.672, 12.839], [7.654, 5.655, 14.175], [5.917, 5.196, 14.153], [5.802, 5.677, 16.121], [9.464, 8.118, 11.257], [4.913, 2.131, 18.984], [1.85, 6.262, 13.704], [6.224, 2.736, 14.819], [1.492, 3.292, 14.339], [9.495, 1.761, 13.895], [5.343, 10.221, 12.46], [6.316, 9.162, 17.475], [2.678, 1.659, 15.911], [0.472, 5.922, 14.791], [3.759, 8.16, 15.565], [4.877, 5.868, 12.841], [1.664, 9.417, 13.621], [6.188, 6.078, 17.984], [8.456, 4.122, 14.399], [10.036, 7.092, 17.798]]}, "structure_after_r2SCAN": {"cell_angstrom": [10.5, 10.5, 28.0], "elements": "O Si O O O O Si O O O Si O O O Si O O Si O Si O Si O O O Si O Si Si O Si Si O O O O Si O O O O O Si O O O O O Si Si Si Si O O O O O O O O Si O O Si Si Si O O Si O Si O O Hf O Hf Hf Hf Hf O Hf O Hf Hf O O Hf O Hf O Hf O Hf O O Hf O O O Hf O Hf O O O O O O O O O O Hf O O O O O O O O O O O Hf Hf Hf O Hf O O Hf O O O O Hf O Hf O Hf O O O Al O Al O O Al Ca O O O O Ca O Al Al Al O O O", "tags": "0101000010011010010001010111010000100011110111101101010110111110100100111122112212211212121122221111122122211221212221111222122111121211122221211111111111111111111", "positions_angstrom": [[2.121, 7.28, 5.007], [6.33, 8.808, 9.718], [10.264, 1.556, 7.742], [8.071, 9.626, 12.529], [2.691, 8.242, 7.497], [8.355, 8.876, 6.562], [4.831, 10.38, 5.891], [0.05, 10.174, 5.782], [6.967, 10.261, 10.2], [6.27, 8.581, 8.13], [0.687, 0.964, 6.519], [4.384, 2.706, 14.107], [1.476, 2.591, 9.659], [10.127, 7.461, 5.378], [6.653, 9.969, 15.786], [0.096, 8.623, 7.794], [5.405, 4.219, 6.157], [4.62, 5.152, 9.84], [1.073, 3.748, 7.347], [0.381, 2.865, 8.502], [3.674, 9.359, 5.313], [9.904, 4.446, 10.538], [3.021, 3.514, 5.484], [9.906, 0.572, 11.468], [0.8, 4.905, 5.024], [3.158, 3.415, 13.368], [7.973, 6.337, 15.684], [7.005, 0.106, 11.797], [0.868, 6.426, 5.591], [4.055, 3.632, 9.931], [1.425, 3.586, 5.772], [3.498, 0.993, 8.114], [4.831, 1.484, 5.417], [4.603, 10.494, 7.484], [4.864, 8.721, 10.427], [6.742, 6.724, 6.4], [9.913, 8.779, 6.332], [4.023, 2.496, 7.716], [3.449, 1.07, 9.738], [2.805, 2.689, 11.951], [10.597, 9.355, 13.346], [8.959, 5.729, 10.513], [6.857, 8.356, 6.644], [3.278, 6.046, 10.012], [1.767, 6.951, 12.085], [9.666, 3.693, 9.138], [5.513, 5.393, 11.162], [1.055, 6.288, 7.21], [1.827, 6.309, 10.637], [8.522, 7.124, 11.191], [1.317, 7.613, 8.1], [9.618, 9.55, 12.053], [0.813, 2.128, 5.369], [1.684, 0.156, 14.76], [2.126, 0.716, 7.261], [7.586, 1.616, 12.202], [3.448, 5.093, 13.238], [6.137, 9.443, 5.648], [9.593, 3.319, 11.67], [1.209, 7.394, 9.65], [4.535, 9.03, 12.004], [0.933, 4.95, 10.724], [3.069, 9.614, 12.286], [5.452, 5.758, 6.771], [9.251, 1.864, 12.253], [3.242, 7.932, 5.979], [4.287, 6.706, 6.164], [4.792, 7.655, 12.875], [4.372, 2.923, 6.173], [5.309, 5.519, 8.377], [2.956, 2.53, 10.339], [7.242, 7.646, 10.373], [10.33, 1.968, 16.331], [8.773, 6.016, 17.555], [3.155, 3.394, 20.738], [4.905, 4.808, 21.223], [3.137, 2.252, 18.858], [10.036, 3.033, 18.469], [4.905, 10.055, 21.237], [6.659, 5.92, 20.943], [6.54, 3.809, 18.46], [10.154, 3.39, 20.742], [1.405, 4.805, 21.223], [3.126, 5.404, 18.304], [4.288, 7.353, 18.621], [3.154, 0.668, 20.941], [9.951, 8.875, 18.585], [4.904, 8.681, 22.709], [1.195, 7.454, 16.099], [8.401, 3.432, 22.696], [6.288, 7.865, 18.751], [4.867, 4.691, 19.178], [10.156, 2.139, 22.325], [3.154, 8.642, 20.753], [4.901, 3.436, 22.694], [1.406, 10.053, 21.237], [10.012, 4.418, 16.934], [8.084, 2.224, 18.366], [3.303, 0.609, 17.786], [10.459, 3.647, 15.072], [6.417, 3.978, 16.468], [8.407, 4.806, 21.227], [1.404, 6.24, 22.754], [8.431, 10.147, 19.107], [4.905, 0.997, 22.754], [6.652, 3.395, 20.739], [6.652, 8.643, 20.754], [1.456, 4.817, 19.158], [8.471, 4.627, 19.05], [1.406, 0.996, 22.755], [1.408, 3.434, 22.694], [2.904, 8.644, 16.624], [3.155, 7.387, 22.333], [10.46, 9.308, 16.613], [8.41, 6.239, 22.757], [10.155, 0.662, 20.946], [6.657, 0.668, 20.943], [2.359, 6.099, 16.705], [2.502, 7.898, 14.362], [8.361, 7.544, 18.848], [1.347, 9.508, 19.114], [10.156, 5.918, 20.939], [10.153, 8.639, 20.752], [4.905, 6.241, 22.753], [6.724, 0.678, 18.354], [8.404, 10.053, 21.239], [6.655, 2.144, 22.324], [6.29, 0.978, 16.368], [3.242, 9.216, 18.484], [1.154, 2.039, 18.887], [8.142, 10.177, 15.188], [3.156, 2.144, 22.323], [5.167, 9.816, 19.144], [3.154, 5.92, 20.938], [4.84, 6.66, 15.726], [5.313, 9.407, 15.088], [10.166, 0.266, 15.229], [8.405, 0.994, 22.759], [10.156, 7.386, 22.333], [1.405, 8.681, 22.709], [6.657, 7.389, 22.334], [3.216, 3.516, 17.406], [8.4, 8.68, 22.71], [8.295, 6.811, 12.742], [8.036, 5.722, 14.011], [6.29, 5.265, 13.986], [6.223, 5.701, 15.95], [9.677, 8.291, 11.063], [5.387, 2.109, 18.77], [2.088, 6.274, 13.6], [6.595, 2.804, 14.55], [1.835, 3.317, 14.329], [9.788, 1.812, 13.791], [5.56, 10.276, 12.415], [6.752, 9.156, 17.246], [3.181, 1.588, 15.714], [0.711, 5.954, 14.67], [4.123, 8.135, 15.326], [5.132, 5.921, 12.778], [1.891, 9.44, 13.503], [6.629, 6.068, 17.791], [8.772, 4.164, 14.245], [10.506, 7.065, 17.704]]}, "run_times": ["melt and quench of 2 cells with the learned potential PET-MAD, 64 runs (163 atoms): 1,989 to 5,285 s each on 4 vCPUs (AMD EPYC, Intel Xeon).", "r²SCAN relaxation, 127 runs (163 atoms): 100 to 832 s each on 16 vCPUs (AMD EPYC, Intel Xeon).", "HSE06 single point, 4 runs (163 atoms): 403 to 799 s each on 16 vCPUs (AMD EPYC, Intel Xeon)."]}